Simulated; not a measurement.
{"material": "amorphous SiO₂/largely crystalline HfO₂ with an oxide layer of Ce, at 10.9×10¹⁴ cations/cm²", "family": "thinner and thicker dipole layers between amorphous silica and largely crystalline hafnia", "design": {"dopant": "Ce", "codopant": null, "share": 50, "cations": 12}, "added_cations_1e14_per_cm2": {"Ce": 10.88}, "method": "Learned potentials made this structure. NEP89 quenched the two films, and PET-MAD relaxed them, and then, with every mass set to 25 u, melted the middle of the stack at 5000 K, held it at 3200 K for 4.5 ps, cooled it to 1400 K in 9 ps and then to 100 K, and relaxed it. r²SCAN at 500 eV (PAW, Γ point, dipole correction) then relaxed it for up to 12 steps, towards 0.12 eV/Å. Atoms tagged 0 stayed where the potentials put them, and those tagged 2 moved as one body. The undoped stacks' and crystalline oxides' values were calculated beforehand in the DFT code, with the same PAW files. A threshold shift is the vacuum step of a blank, which is the same stack with a layer of HfO₂, less this stack's. The blank's layer has as many cations as this one. What HSE06 adds to the blank is taken from a blank with eight. No cell was tested for whether bonds still join the silica to the hafnia.", "check_against_measurements": "At this dose the method failed its check. With La, Al and Y, mean shifts from the blank were 0.37 V off, where predicting no shift gives 0.29, though the three came out in the measured order. From the stack with no layer, which wasn't the check's zero, they were 0.20 V off. The measured values were interpolated or scaled from other doses, and the other elements and quantities are unchecked at this one. No measured shift was compared for Ce.", "limits": "There is no silicon channel, gate metal or fixed charge, and the layer was put at the interface by hand. The potentials have no explicit long-range electrostatics. PET-MAD's energies favour large dipoles more than r²SCAN's do, so it probably exaggerates differences between layers. The slab's free faces can set its gap. The melt's height is fixed by an assumed volume for each oxide, which the added thickness mostly repeats.", "note": "This is one small glass. Its step scatters from glass to glass by 0.6 to 1.2 V, depending on the layer, so only the mean of many is a prediction. A state's shares are as the DFT code divides it among the atoms, and another division would give other shares.", "zero_of_the_shifts": "The blank only adds HfO₂ to HfO₂, which should shift nothing, yet its vacuum step lies 0.41 ± 0.05 V from that of the stack with no layer, for an unknown cause. So the zero of these shifts is unsure by about that much, and those from the blank were mostly more negative than the measured ones.", "threshold_shift_of_all_cells_V": {"mean": -0.742, "standard_error": 0.063, "cells": 125, "mean_from_the_stack_with_no_layer": -0.341}, "r2SCAN": {"vacuum_step_hafnia_less_silica_eV": -0.708, "slab_gap_eV": 1.336, "highest_filled_state_shares": {"O": 0.92, "Si": 0.0, "Hf": 0.03, "Ce": 0.05}, "lowest_empty_state_shares": {"O": 0.04, "Si": 0.0, "Hf": 0.0, "Ce": 0.96}, "threshold_shift_V": -1.275, "largest_force_left_eV_per_angstrom": 0.104, "dopants": {"Ce": {"effective_coordination_number": 4.98, "oxygen_bond_angstrom": 2.229, "share_of_its_oxygens_on_Si": 0.36, "share_of_its_oxygens_on_Hf": 0.33}}, "Si_O_Si_bridges": 40, "oxygens_on_one_Si": 16, "O_O_bonds": 0}, "structure_from_the_learned_potentials": {"cell_angstrom": [10.5, 10.5, 31.0], "elements": "O Si O O O O O O O O O O O Si Si Si O O Si Si O O O O Si Si O Si Si O Si O Si O O O O Si O Si Si O O O Si O O O O O Si O O O O O O O Si O Si O Si O O Si Si Si Si O O O Hf O O Hf Hf O O O O O O O O O O O O Hf O O O Hf O Hf O O O O O O Hf O Hf O O Hf Hf Hf O O Hf O O O Hf Hf O O O O Hf O Hf Hf O Hf O Hf O Hf O O Hf Hf O O O Hf O O O Hf O O Ce O O Ce O Ce O O Ce O O O O Ce O Ce O O Ce Ce O Ce O O O O Ce Ce Ce O O O O O", "tags": "011001110001000011001101111100011001001110000010100101100001111000110011111211222221112122211112112122211122112122221122112121221122211222111212111111111111111111111111111111111111", "positions_angstrom": [[9.02, 7.674, 6.025], [8.23, 7.94, 12.348], [0.808, 7.636, 10.567], [6.569, 7.898, 8.635], [5.704, 0.952, 7.677], [9.617, 7.42, 12.975], [5.574, 5.887, 10.254], [2.801, 1.713, 9.561], [7.184, 9.766, 6.087], [5.627, 4.313, 5.459], [6.888, 3.154, 7.344], [1.169, 2.913, 11.247], [9.786, 10.264, 5.985], [10.114, 6.482, 6.363], [3.222, 9.884, 6.305], [6.782, 3.162, 5.716], [1.625, 0.009, 16.054], [4.23, 9.507, 12.946], [4.653, 4.762, 6.725], [9.652, 3.538, 6.0], [3.363, 7.29, 10.661], [0.492, 5.098, 12.402], [3.261, 10.345, 7.857], [5.811, 2.786, 9.703], [4.797, 6.814, 11.325], [2.028, 6.793, 9.88], [1.988, 9.785, 10.066], [5.597, 0.778, 15.587], [9.175, 4.836, 8.622], [6.327, 1.685, 5.225], [5.993, 0.391, 6.153], [7.422, 10.167, 10.128], [0.818, 9.203, 11.096], [0.166, 2.249, 5.858], [3.303, 5.57, 6.3], [7.12, 0.703, 15.03], [5.41, 5.811, 7.691], [2.508, 6.942, 6.717], [8.076, 9.557, 12.557], [5.41, 2.83, 11.274], [7.795, 8.737, 9.39], [2.224, 7.022, 8.31], [3.272, 8.268, 6.225], [9.987, 6.098, 7.955], [8.67, 9.215, 6.516], [1.891, 0.118, 5.684], [8.268, 7.775, 10.655], [4.352, 3.371, 7.561], [5.667, 1.298, 11.782], [10.084, 5.055, 5.553], [0.534, 0.724, 6.387], [9.806, 4.4, 10.039], [1.067, 7.062, 6.006], [3.818, 6.198, 18.239], [3.83, 3.27, 11.42], [8.748, 9.251, 8.137], [8.274, 3.358, 5.144], [9.363, 3.619, 7.583], [5.638, 2.512, 8.15], [2.906, 0.868, 11.928], [8.518, 0.062, 11.349], [4.537, 6.242, 12.798], [0.636, 4.437, 10.961], [4.597, 10.316, 5.585], [0.81, 0.624, 8.017], [6.348, 6.304, 8.891], [2.619, 2.224, 11.128], [4.629, 0.908, 18.385], [2.168, 0.381, 8.907], [7.698, 5.417, 8.886], [8.518, 1.553, 11.863], [1.781, 5.218, 10.1], [0.216, 7.872, 20.26], [8.939, 6.421, 19.915], [7.086, 1.005, 21.805], [1.962, 0.896, 25.424], [1.933, 10.36, 21.756], [3.728, 9.038, 22.172], [3.711, 7.295, 25.855], [3.711, 10.102, 25.796], [7.21, 10.104, 25.804], [7.212, 2.046, 25.854], [3.711, 4.853, 25.801], [5.908, 6.298, 19.884], [0.267, 5.762, 17.844], [0.243, 8.995, 22.091], [8.951, 4.899, 23.848], [0.187, 6.362, 21.896], [8.96, 7.621, 24.04], [8.96, 0.899, 25.426], [5.46, 10.147, 23.842], [2.029, 3.835, 20.253], [7.256, 6.314, 22.052], [5.417, 10.27, 21.688], [8.875, 8.985, 20.303], [1.961, 6.147, 25.428], [4.745, 9.906, 15.431], [8.929, 3.895, 20.41], [8.95, 10.148, 23.842], [9.01, 3.558, 14.227], [7.209, 4.855, 25.809], [5.46, 4.899, 23.847], [5.462, 0.898, 25.427], [7.127, 3.722, 22.132], [5.487, 5.111, 21.693], [7.175, 8.993, 22.234], [3.711, 2.043, 25.854], [0.212, 3.484, 24.328], [0.147, 2.526, 20.536], [1.975, 5.269, 21.716], [1.959, 4.895, 23.845], [0.249, 3.806, 22.184], [3.713, 8.733, 24.325], [1.962, 2.368, 24.036], [5.461, 7.62, 24.042], [1.958, 10.144, 23.841], [7.285, 7.723, 20.598], [9.02, 5.268, 21.837], [0.209, 10.103, 25.793], [0.212, 7.295, 25.854], [3.728, 1.028, 21.841], [0.152, 1.021, 22.031], [0.212, 8.732, 24.324], [6.59, 4.107, 14.944], [7.211, 3.489, 24.331], [8.91, 10.459, 21.708], [7.213, 7.297, 25.856], [3.712, 3.484, 24.328], [1.798, 6.498, 20.013], [7.202, 2.572, 20.374], [0.213, 2.044, 25.853], [8.96, 6.149, 25.431], [5.464, 2.371, 24.042], [7.307, 3.602, 18.524], [9.128, 4.8, 18.494], [5.462, 6.148, 25.432], [8.961, 2.372, 24.04], [0.21, 4.853, 25.799], [1.36, 3.451, 16.329], [3.615, 2.524, 20.52], [3.798, 6.267, 21.657], [1.961, 7.618, 24.038], [7.951, 5.641, 17.013], [7.211, 8.738, 24.328], [0.28, 8.821, 18.397], [8.942, 1.385, 20.157], [5.73, 5.025, 17.724], [5.301, 3.706, 20.219], [6.208, 3.733, 12.32], [1.555, 10.347, 18.107], [1.754, 1.239, 20.144], [8.213, 5.642, 14.853], [2.04, 2.083, 13.992], [10.348, 5.792, 15.005], [1.932, 4.597, 17.921], [5.677, 8.907, 20.173], [5.654, 1.137, 17.172], [2.715, 8.031, 14.575], [5.514, 6.422, 15.632], [2.632, 0.072, 14.173], [4.9, 1.923, 14.635], [0.741, 3.676, 14.376], [2.519, 5.068, 14.273], [3.794, 10.012, 18.364], [4.624, 10.058, 11.056], [1.164, 7.002, 13.647], [4.225, 4.147, 16.588], [7.359, 2.273, 13.62], [1.97, 9.085, 20.18], [0.026, 3.274, 18.6], [9.978, 10.051, 10.776], [3.547, 2.136, 18.475], [5.037, 7.913, 14.357], [3.8, 7.627, 19.829], [4.469, 4.252, 14.438], [5.446, 1.13, 19.832], [1.252, 9.226, 12.633], [7.164, 7.203, 13.346], [3.696, 3.8, 22.221], [5.635, 8.208, 11.34]]}, "structure_after_r2SCAN": {"cell_angstrom": [10.5, 10.5, 31.0], "elements": "O Si O O O O O O O O O O O Si Si Si O O Si Si O O O O Si Si O Si Si O Si O Si O O O O Si O Si Si O O O Si O O O O O Si O O O O O O O Si O Si O Si O O Si Si Si Si O O O Hf O O Hf Hf O O O O O O O O O O O O Hf O O O Hf O Hf O O O O O O Hf O Hf O O Hf Hf Hf O O Hf O O O Hf Hf O O O O Hf O Hf Hf O Hf O Hf O Hf O O Hf Hf O O O Hf O O O Hf O O Ce O O Ce O Ce O O Ce O O O O Ce O Ce O O Ce Ce O Ce O O O O Ce Ce Ce O O O O O", "tags": "011001110001000011001101111100011001001110000010100101100001111000110011111211222221112122211112112122211122112122221122112121221122211222111212111111111111111111111111111111111111", "positions_angstrom": [[9.02, 7.674, 6.025], [8.228, 7.985, 12.35], [0.789, 7.653, 10.546], [6.569, 7.898, 8.635], [5.704, 0.952, 7.677], [9.632, 7.511, 12.958], [5.57, 5.908, 10.262], [2.82, 1.712, 9.542], [7.184, 9.766, 6.087], [5.627, 4.313, 5.459], [6.888, 3.154, 7.344], [1.152, 2.906, 11.185], [9.786, 10.264, 5.985], [10.114, 6.482, 6.363], [3.222, 9.884, 6.305], [6.782, 3.162, 5.716], [1.572, 0.178, 16.021], [4.339, 9.625, 13.008], [4.653, 4.762, 6.725], [9.652, 3.538, 6.0], [3.323, 7.26, 10.688], [0.485, 5.087, 12.401], [3.261, 10.345, 7.857], [5.806, 2.782, 9.704], [4.772, 6.822, 11.329], [2.001, 6.789, 9.874], [1.997, 9.791, 10.065], [5.544, 0.869, 15.651], [9.175, 4.836, 8.622], [6.327, 1.685, 5.225], [5.993, 0.391, 6.153], [7.435, 10.196, 10.113], [0.839, 9.205, 11.105], [0.166, 2.249, 5.858], [3.303, 5.57, 6.3], [7.065, 0.802, 15.1], [5.41, 5.811, 7.691], [2.508, 6.942, 6.717], [8.032, 9.603, 12.551], [5.397, 2.892, 11.27], [7.788, 8.751, 9.386], [2.224, 7.022, 8.31], [3.272, 8.268, 6.225], [9.987, 6.098, 7.955], [8.67, 9.215, 6.516], [1.891, 0.118, 5.684], [8.248, 7.805, 10.663], [4.352, 3.371, 7.561], [5.656, 1.366, 11.803], [10.084, 5.055, 5.553], [0.534, 0.724, 6.387], [9.77, 4.402, 10.053], [1.067, 7.062, 6.006], [3.672, 6.461, 18.257], [3.811, 3.313, 11.378], [8.748, 9.251, 8.137], [8.274, 3.358, 5.144], [9.363, 3.619, 7.583], [5.638, 2.512, 8.15], [2.902, 0.906, 11.915], [8.519, 0.093, 11.345], [4.521, 6.281, 12.815], [0.611, 4.436, 10.954], [4.597, 10.316, 5.585], [0.81, 0.624, 8.017], [6.348, 6.304, 8.891], [2.613, 2.248, 11.096], [4.492, 1.209, 18.418], [2.168, 0.381, 8.907], [7.698, 5.417, 8.886], [8.515, 1.583, 11.87], [1.742, 5.217, 10.08], [0.067, 8.247, 20.283], [8.792, 6.773, 19.907], [6.93, 1.386, 21.825], [1.802, 1.299, 25.428], [1.781, 10.744, 21.763], [3.561, 9.42, 22.153], [3.551, 7.698, 25.86], [3.551, 10.505, 25.801], [7.05, 10.507, 25.808], [7.053, 2.448, 25.859], [3.552, 5.256, 25.806], [5.791, 6.643, 19.854], [0.183, 6.035, 17.854], [0.081, 9.387, 22.102], [8.792, 5.302, 23.852], [0.027, 6.752, 21.903], [8.8, 8.024, 24.044], [8.801, 1.302, 25.431], [5.3, 10.55, 23.847], [1.891, 4.214, 20.233], [7.1, 6.701, 22.056], [5.266, 10.636, 21.7], [8.727, 9.349, 20.304], [1.802, 6.55, 25.433], [4.732, 9.965, 15.538], [8.79, 4.245, 20.44], [8.79, 10.551, 23.846], [8.956, 3.645, 14.197], [7.049, 5.258, 25.814], [5.3, 5.302, 23.851], [5.303, 1.3, 25.432], [6.972, 4.114, 22.134], [5.343, 5.484, 21.693], [7.028, 9.378, 22.227], [3.551, 2.446, 25.858], [0.052, 3.886, 24.332], [-0.007, 2.891, 20.56], [1.826, 5.644, 21.713], [1.799, 5.298, 23.85], [0.113, 4.204, 22.183], [3.553, 9.136, 24.33], [1.802, 2.771, 24.041], [5.302, 8.023, 24.047], [1.799, 10.546, 23.845], [7.134, 8.092, 20.595], [8.868, 5.65, 21.843], [0.049, 10.506, 25.798], [0.052, 7.698, 25.858], [3.58, 1.413, 21.858], [-0.001, 1.407, 22.043], [0.052, 9.135, 24.328], [6.56, 4.124, 14.917], [7.052, 3.891, 24.335], [8.755, 10.826, 21.72], [7.053, 7.7, 25.861], [3.552, 3.887, 24.332], [1.653, 6.89, 20.044], [7.067, 2.933, 20.404], [0.053, 2.447, 25.857], [8.8, 6.552, 25.436], [5.304, 2.774, 24.046], [7.183, 3.926, 18.551], [9.025, 5.129, 18.506], [5.302, 6.551, 25.436], [8.802, 2.775, 24.044], [0.05, 5.256, 25.804], [1.28, 3.499, 16.378], [3.461, 2.891, 20.536], [3.663, 6.648, 21.636], [1.801, 8.02, 24.043], [7.889, 5.856, 16.963], [7.051, 9.14, 24.332], [0.162, 9.148, 18.374], [8.793, 1.737, 20.174], [5.596, 5.348, 17.798], [5.155, 4.066, 20.216], [6.188, 3.808, 12.301], [1.381, 10.715, 18.112], [1.617, 1.619, 20.154], [8.146, 5.687, 14.824], [2.046, 2.199, 13.935], [10.318, 5.843, 14.988], [1.834, 4.826, 17.86], [5.506, 9.246, 20.193], [5.553, 1.326, 17.216], [2.765, 8.106, 14.608], [5.506, 6.441, 15.625], [2.667, 0.199, 14.219], [4.782, 1.943, 14.668], [0.687, 3.718, 14.394], [2.443, 5.188, 14.335], [3.615, 10.337, 18.415], [4.635, 10.108, 11.092], [1.184, 7.03, 13.661], [4.146, 4.34, 16.614], [7.33, 2.334, 13.618], [1.786, 9.472, 20.185], [-0.136, 3.575, 18.609], [9.994, 10.064, 10.829], [3.444, 2.464, 18.478], [4.998, 7.991, 14.39], [3.62, 7.996, 19.833], [4.412, 4.325, 14.502], [5.304, 1.456, 19.857], [1.347, 9.228, 12.619], [7.148, 7.252, 13.332], [3.541, 4.185, 22.212], [5.576, 8.239, 11.299]]}, "run_times": ["melt and quench of 2 cells with the learned potential PET-MAD, 64 runs (180 atoms): 2,544 to 5,465 s each on 4 vCPUs (AMD EPYC, Intel Xeon).", "r²SCAN relaxation, 127 runs (180 atoms): 558 to 12,392 s each on 16 vCPUs (AMD EPYC, Intel Xeon).", "HSE06 single point, 4 runs (180 atoms): 775 to 987 s each on 16 vCPUs (AMD EPYC, Intel Xeon)."]}